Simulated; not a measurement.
{"formula": "AgSe2Cl", "space_group": "P2_1/c", "property": "relaxed structure and formation energy", "method": {"name": "r²SCAN+rVV10", "program": "dft", "known_error": "On layered crystals in our tests, it missed measured formation enthalpies by 0.08 eV per atom and volumes by 1.9% on average. Its competing phases and elements may have used any of our builds. Put on one zero, their energies agreed within 0.13 meV per atom in nine of ten, but about one magnetic run in fifty ended in another state."}, "notes": ["The hull is built from a list of measured and predicted phases of these elements, in the same method. Most of those were relaxed by a learned potential and then loosely by DFT, which in a few left the potential's cell as it was.", "In our tests the cohesive energies of 22 transition metals missed by 0.4 eV per atom on average, and a compound carries its elements' errors in proportion.", "A label such as Se1 counts that element's sites, in the structure's order.", "The formation energy is relative to fcc Ag, trigonal Se and Cl₂ molecules.", "Our list of phases has no other structure of this formula, so none was compared.", "r²SCAN+rVV10 puts Cu's and Ag's filled d levels too high, so such a compound's gap is typically 0.6 to 1.1 eV too narrow, and can close."], "caution": "Some of these results are doubtful; see the notes after them.", "values": {"formation_energy_eV_per_atom": -0.313, "energy_above_hull_meV_per_atom": 24, "cohesive_energy_eV_per_atom": 2.78, "band_gap_eV": 1.63, "gap_is_direct": false, "least_direct_gap_eV": 1.66, "density_g_per_cm3": 5.04, "volume_Å3_per_atom": 24.82, "magnetic_order": "none", "dimensions_of_bonding": 2, "is_polar": false, "nearest_neighbours_Å": {"Se–Se": 2.31, "Ag–Cl": 2.54}, "neighbours": {"Ag": "2 Cl at 2.54 and 2.55 Å and 4 Se (2 at 2.65 to 2.75 and 2 at 3.09 to 3.31 Å) [2 more Se at 3.84 to 3.89 Å]", "Se1": "2 Se at 2.31 and 2.49 Å (99° apart) and 2 Ag at 2.75 and 3.09 Å", "Se2": "2 Se at 2.31 and 2.49 Å and 2 Ag at 2.65 and 3.31 Å", "Cl": "2 Ag at 2.54 and 2.55 Å (94° apart)"}, "shortest_distances_of_other_pairs_Å": {"Ag–Ag": 3.73}, "lowest_mixture_of_other_formulas": [{"formula": "AgCl", "space_group": "Fm-3m", "share_of_atoms": 0.5, "formation_energy_eV_per_atom": -0.673, "structure_is_from": "the Materials Project"}, {"formula": "Se", "share_of_atoms": 0.5}], "energy_above_that_mixture_meV_per_atom": 24}, "structure": {"cell": {"a": 8.386, "b": 4.308, "c": 12.564, "beta": 118.94}, "sites": [["Ag", "4e", 0.1881, 0.0445, 0.2599], ["Se", "4e", 0.3004, 0.0089, 0.6536], ["Se", "4e", 0.4658, 0.6498, 0.3541], ["Cl", "4e", 0.1152, 0.1633, 0.9068]], "relaxed_in": "r²SCAN+rVV10", "before_relaxation": {"source": "a guess, made by putting other elements into another crystal's structure, and relaxing or resizing it with learned potentials", "space_group": "P2_1/c", "cell": {"a": 8.004, "b": 4.985, "c": 12.047, "beta": 115.82}, "sites": [["Ag", "4e", 0.1729, 0.0964, 0.244], ["Se", "4e", 0.3109, 0.0187, 0.6517], ["Se", "4e", 0.433, 0.7166, 0.341], ["Cl", "4e", 0.1124, 0.1557, 0.9082]]}}, "notes_on_the_results": {"notes": ["DFT reaches this structure both by itself and after a learned potential has taken the relaxation's first steps. No distortion of lower symmetry was looked for, except any that an order of spins or orbitals brings, so the crystal may be unstable against one.", "The crystal's relaxation moved far from the starting structure.", "Through its 4 Se and 2 Cl, Ag shares edges with 2 Ag, and corners with 2 Ag (Ag–Cl–Ag 94°).", "The strongest bonds, judged by their lengths, form layers, and the shortest contact between those is Se–Cl at 3.06 Å.", "No moments survive from a start with parallel spins.", "The band gap is indirect, from a point near k = (0.5, 0.1, 0) to the zone-boundary point k = (0.5, 0, 0). At their nearest, the two edges' k-points lie 0.14 Å⁻¹ apart. The least direct gap lies at a point near k = (0.5, 0.05, 0). Here k is in the reciprocal axes of the conventional cell."]}, "run_times": {"relaxation_and_ground_state": ["The learned potential PET-MAD, first guess at the structure, which DFT may not use (16 atoms): 19 s on 4 vCPUs (Intel Xeon).", "r²SCAN+rVV10 single point, 2 runs (16 atoms, 24 k-points, spin-polarised): 28 to 33 s each on 4 vCPUs (Intel Xeon).", "r²SCAN+rVV10 relaxation, 4 runs (16 atoms): from 19 s (100 k-points, 2 steps) to 33 s (24 k-points, 15 steps) on 16 vCPUs, summing to 1.8 min.", "r²SCAN+rVV10 single point with band energies, 4 runs (16 atoms, 24 k-points): from 4 s (bands at 24 k-points) to 26 s (bands at 71 k-points) on 16 vCPUs, summing to 72 s.", "Together these used 53 vCPU-minutes."]}}